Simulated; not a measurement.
{"formula": "CaSiO3", "space_group": "Imma", "property": "band gap", "method": {"name": "HSE06, without phonons or spin–orbit coupling, but for the values that name the coupling", "program": "dft"}, "caution": "The crystal's structure or ground state is in some doubt; see the notes after the results.", "values": {"band_gap_eV": 5.99, "gap_type": "direct", "valence_top_at": "Γ", "conduction_bottom_at": "Γ", "least_direct_gap_eV": 5.99, "band_gap_with_spin_orbit_eV": 5.99}, "structure": {"cell": {"a": 5.051, "b": 7.124, "c": 5.062}, "sites": [["Ca", "4e", 0, 0.25, 0.5005], ["Si", "4a", 0, 0, 0], ["O", "4e", 0, 0.25, 0.0295], ["O", "8g", 0.25, 0.515, 0.25]], "relaxed_in": "r²SCAN", "starting_structure": "a guess, made by putting other elements into a known structure and scaling its cell"}, "ground_state": {"method": "r²SCAN", "program": "dft", "energy_above_hull_meV_per_atom": 194, "band_gap_eV": 5.02, "magnetic_order": "none"}, "notes_on_the_results": {"notes": ["Spin–orbit coupling doesn't change the gap in r²SCAN on this structure, and so is taken not to change HSE06's.", "The remaining notes are on the crystal's structure and ground state.", "The crystal's relaxation began in space group Pnma with 20 atoms in the primitive cell, and ended within 0.03 Å of the higher symmetry of space group Imma.", "The crystal lies 194 meV per atom above another structure of this formula, a measured one (COD 9005777) in space group P-1."], "on_the_method": {"known_error": "In our tests on crystals other than halides to which it gave 4 to 6 eV, HSE06 missed 14 measured band gaps by 0.4 eV on average, nearly always too narrow, and 28 edges of absorption by as much, either way."}}, "run_times": {"this_property": ["HSE06 single point (10 atoms, 4×4×4 k-mesh): 7 s on 16 vCPUs (Intel Xeon).", "r²SCAN+SOC single point with band energies (10 atoms, 5×5×5 k-mesh, with a search for the band edges): 28 s on 16 vCPUs (Intel Xeon).", "Together these used 9.3 vCPU-minutes.", "Of these, the runs added for a study of the band edges with spin–orbit coupling used 7.5 vCPU-minutes."]}}